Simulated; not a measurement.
{"formula": "Sr3Bi2Te2S4", "space_group": "R-3m", "property": "dielectric response", "method": {"name": "r²SCAN perturbation theory for the field, and r²SCAN+rVV10 finite displacements for the vibrations, at 0 K", "program": "dft", "known_error": "In our tests of r²SCAN on salts of Pb or Bi, without spin–orbit coupling, the static permittivity was typically 17% from the measured one and up to 68% (12 crystals), and no electronic permittivity under 10 was compared with a measurement."}, "notes": ["The indices and the reflectance, at normal incidence, hold well below the gap and above the vibrations, and the polarisability is by Clausius and Mossotti's relation. A single permittivity is a mean over directions, and the single index and the reflectance follow from the mean electronic permittivity. The principal indices are listed lowest first, and the birefringence is their spread.", "Tensors have x along a and y in the plane of a and b, and a Born tensor is that of the atom at its site's listed position, with a row for each direction of the field. An element's sites are numbered in the structure's order.", "The listed frequencies are harmonic, at Γ and transverse, with each degenerate set given once. Stability away from Γ wasn't calculated.", "The remaining notes are on the crystal's structure and ground state.", "The ground state's two gaps alone don't show whether spin–orbit coupling has inverted the bands.", "Without spin–orbit coupling, the gap in r²SCAN+rVV10 of a compound of Pb, Bi or Po can be far wider than the real one, as it is in PbTe and Bi₂Te₃.", "With spin–orbit coupling a gap in r²SCAN+rVV10 is usually too narrow, unless the bands are inverted, so it needn't be nearer the real one than the gap without."], "caution": "Some of these results are doubtful; see the notes after them.", "values": {"static_permittivity": 26.5, "electronic_permittivity": 8.36, "ionic_permittivity": 18.2, "refractive_index": 2.89, "principal_refractive_indices": [2.482, 3.075, 3.075], "birefringence": 0.593, "reflectance_below_the_gap": 0.236, "electronic_polarisability_Å3_per_formula_unit": 55.0, "static_permittivity_tensor": [[33.7, 0, 0], [0, 33.7, 0], [0, 0, 12.1]], "electronic_permittivity_tensor": [[9.46, 0, 0], [0, 9.46, 0], [0, 0, 6.16]], "born_charges_e": [{"site": "Sr1", "mean": 2.69, "tensor": [[2.36, 0, 0], [0, 2.36, 0], [0, 0, 3.36]]}, {"site": "Sr2", "mean": 2.62, "tensor": [[2.33, 0, 0], [0, 2.33, 0], [0, 0, 3.2]]}, {"site": "Bi", "mean": 4.11, "tensor": [[5.34, 0, 0], [0, 5.34, 0], [0, 0, 1.65]]}, {"site": "Te", "mean": -1.73, "tensor": [[-2.39, 0, 0], [0, -2.39, 0], [0, 0, -0.42]]}, {"site": "S1", "mean": -3.61, "tensor": [[-4.03, 0, 0], [0, -4.03, 0], [0, 0, -2.77]]}, {"site": "S2", "mean": -2.73, "tensor": [[-2.43, 0, 0], [0, -2.43, 0], [0, 0, -3.34]]}], "infrared_active_frequencies_cm-1": [40, 68, 92, 107, 151, 165, 179, 191, 200, 263], "permittivity_that_each_adds": [6.76, 0.0, 3.29, 2.26, 0.02, 0.14, 2.54, 1.35, 1.78, 0.05], "other_optical_frequencies_cm-1": [22, 37, 69, 108, 115, 159, 180, 192, 248, 273], "highest_polar_longitudinal_frequency_cm-1": 287}, "structure": {"cell": {"a": 4.261, "c": 61.865}, "sites": [["Sr", "3a", 0, 0, 0], ["Sr", "6c", 0, 0, 0.2773], ["Bi", "6c", 0, 0, 0.4458], ["Te", "6c", 0, 0, 0.1923], ["S", "6c", 0, 0, 0.0835], ["S", "6c", 0, 0, 0.3614]], "relaxed_in": "r²SCAN+rVV10", "starting_structure": "a calculated one, made by putting other elements into a structure from the Materials Project or the Crystallography Open Database and relaxing it with the learned potential PET-OMat"}, "ground_state": {"method": "r²SCAN+rVV10", "program": "dft", "energy_above_hull_meV_per_atom": 12, "magnetic_order": "none"}, "notes_on_the_results": {"notes": ["The least direct gap is only 1.32 eV in r²SCAN+rVV10, whose gaps are usually too narrow, and spin–orbit coupling is left out, so the electronic permittivity and the figures that follow from it may be far off.", "Of the 18.2 that the ions add to the mean permittivity, 6.76 comes from the vibration at 40 cm⁻¹ (kinetic energy 47% Sr, 32% Bi and 16% S), 3.29 from that at 92 cm⁻¹ (61% Sr, 15% Te, 12% Bi and 11% S) and 2.54 from that at 179 cm⁻¹ (82% S and 13% Sr). The polar vibrations' mean frequency, weighted by what each adds and taken over inverse squares, is 60 cm⁻¹.", "The lowest optical vibration's kinetic energy is 66% Bi and 28% Te, and the highest one's 78% S and 22% Sr.", "Spin–orbit coupling more than halves the gap in r²SCAN+rVV10, so these values, which leave it out, may be far off.", "The structure's symmetry forbids piezoelectricity."]}, "run_times": {"this_property": ["r²SCAN+rVV10 finite-difference Γ-point phonons with their ground state (11 atoms, 100 k-points): 54 s on 16 vCPUs (AMD EPYC).", "r²SCAN DFPT permittivity and Born charges with their ground state (11 atoms, 100 k-points, further k-points of its own for the field's response): 41 s on 16 vCPUs (AMD EPYC).", "Together these used 25 vCPU-minutes."]}}